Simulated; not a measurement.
{"formula": "CaPdO3", "space_group": "P2_1/m", "property": "band gap", "method": {"name": "HSE06, without phonons or spin–orbit coupling, but for the values that name the coupling", "program": "dft", "known_error": "We have no test on such crystals, and in our tests on nine compounds of Pd, Pt or Ir without moments, none an oxide, fluoride or chloride, HSE06 missed the measured gap by 0.3 eV on average, either way."}, "notes": ["HSE06's band edges were sought on its k-mesh, at points where the ground state's bands lie at or near their edges, and where its own levels pointed to a narrower gap. So a place that symmetry doesn't fix is usually taken from those bands, and is only rough.", "Coordinates of k are in the reciprocal axes of the conventional cell."], "structure": {"cell": {"a": 8.906, "b": 3.127, "c": 12.464, "beta": 102.61}, "sites": [["Ca", "2e", 0.0083, 0.25, 0.3498], ["Ca", "2e", 0.3337, 0.25, 0.0573], ["Ca", "2e", 0.3921, 0.25, 0.3387], ["Pd", "2e", 0.0045, 0.25, 0.8948], ["Pd", "2e", 0.3569, 0.25, 0.8062], ["Pd", "2e", 0.7325, 0.25, 0.4583], ["O", "2e", 0.1235, 0.25, 0.78], ["O", "2e", 0.1183, 0.25, 0.1776], ["O", "2e", 0.1235, 0.25, 0.5453], ["O", "2e", 0.4107, 0.25, 0.5408], ["O", "2e", 0.5835, 0.25, 0.8089], ["O", "2e", 0.6066, 0.25, 0.0849], ["O", "2e", 0.6551, 0.25, 0.2947], ["O", "2e", 0.7871, 0.25, 0.6208], ["O", "2e", 0.8795, 0.25, 0.0148]], "relaxed_in": "r²SCAN", "starting_structure": "a guess, made by putting other elements into another crystal's structure, and relaxing or resizing it with learned potentials"}, "values": {"band_gap_eV": 1.77, "gap_type": "indirect", "valence_top_at": "Γ", "conduction_bottom_at": "near k = (0.06, 0.37, −0.28)", "least_direct_gap_eV": 2.26, "least_direct_gap_at": "near k = (0, 0.33, 0)", "band_gap_with_spin_orbit_eV": 1.77}, "ground_state": {"method": "r²SCAN", "program": "dft", "energy_above_hull_meV_per_atom": 0, "band_gap_eV": 0.77, "magnetic_order": "none"}, "notes_on_the_results": {"notes": ["Spin–orbit coupling doesn't change the gap in r²SCAN on this structure, and so is taken not to change HSE06's.", "The remaining notes are on the crystal's structure and ground state.", "An estimate puts this formula's other structure higher. It rests on a stored DFT result in the DFT code's r²SCAN+rVV10, shifted by a fit to the scale of the DFT code's r²SCAN. Only the shift depends on a structure that a learned potential relaxed."]}, "run_times": {"this_property": ["HSE06 single point with band energies (30 atoms, 54 k-points, bands at 10 k-points): 85 s on 16 vCPUs (AMD EPYC).", "r²SCAN+SOC single point with band energies (30 atoms, 48 k-points, with a search for the band edges over many further k-points): 40 s on 16 vCPUs (AMD EPYC).", "Together these used 33 vCPU-minutes.", "Of these, the runs added for a study of the band edges with spin–orbit coupling (methods run: r²SCAN+SOC) used 11 vCPU-minutes.", "A calculation may also rest on runs that weren't added for it."]}}